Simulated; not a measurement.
{"formula": "Ga2TiO5", "space_group": "C2/c", "property": "lattice thermal conductivity", "of": {"temperature_K": 600}, "method": {"name": "the phonons' Boltzmann equation with three-phonon, four-phonon and isotope scattering, and wave-like tunnelling between branches, on forces from r²SCAN", "program": "The DFT code, phono3py 4.13 and FourPhonon 1.3, with our own scripts for the force constants", "known_error": "In our tests near 300 K, some in PBEsol, crystals that were too anharmonic for this method or had imaginary modes came out at 0.3 to 4 times the measured value."}, "notes": ["The crystal is taken as perfectly ordered, and any mixing of its elements on one kind of site, as in a solid solution, would usually lower the conductivity, and greatly if their masses differ widely.", "Wavevectors q are in the reciprocal axes of the conventional cell.", "The remaining notes are on the crystal's structure and ground state.", "The gap in r²SCAN is typically 20 to 30% too narrow, by our tests."], "caution": "Some of these results are doubtful; see the notes after them.", "values": {"conductivity_W_per_m_K": null}, "structure": {"cell": {"a": 9.965, "b": 4.98, "c": 6.964, "beta": 110.38}, "sites": [["Ga", "8f", 0.1367, 0.4977, 0.2265], ["Ti", "4a", 0, 0, 0], ["O", "4e", 0, 0.8021, 0.25], ["O", "8f", 0.0855, 0.3348, 0.4497], ["O", "8f", 0.185, 0.1546, 0.1494]], "relaxed_in": "r²SCAN", "starting_structure": "a calculated one from the Alexandria database"}, "ground_state": {"method": "r²SCAN", "program": "dft", "energy_above_hull_meV_per_atom": 64, "magnetic_order": "none"}, "notes_on_the_results": {"notes": ["The conductivity isn't settled, since at 600 K the calculated widths of its phonons are on average 10.8% of their frequencies, and we trust this perturbation theory only up to 8%. The fitted force constants give no imaginary phonon.", "The solution itself came to 2.15 W/(m K), as a mean over directions. That and the figures below may be far off, and count as no values. In our tests, crystals that were too anharmonic mostly came out at 0.4 to 0.9 times their measured conductivities, but CuI at 4 times. The force constants were fitted to the forces in 86 randomly displaced supercells, with Born charges found by perturbation theory with r²SCAN.", "By direction, the solution came to 2.07 W/(m K) along a, 2.09 along b and 2.22 along c, and its principal values are 2.05, 2.09 and 2.29. The lowest lies 13° from a.", "The heat capacity is 3.77 MJ/(m³ K). In displacements as large as classical thermal motion's, the cubic forces are 20% of the harmonic ones. The strongest bonds set that figure, which says little of a loosely held atom. Over all the modes, most of which carry little heat, the phonons' widths are on average 10.8% of their frequencies. Four-phonon collisions make 31% of the scattering of those that carry the heat.", "Half of the heat is carried by phonons below 83 cm⁻¹, and nine tenths below 381, in a spectrum that reaches 817. Half is carried by free paths of over 2.2 nm, in modes that hold 0.92% of the heat capacity. Half is carried by phonons that are faster than 3.0 km/s, and half by those that live longer than 0.67 ps. These medians follow whichever modes still carry the heat, so more scattering can raise them.", "By frequency, in steps of 100 cm⁻¹ from zero, the shares of the heat are 55, 19, 10, 6, 3 and 2%, with 4% above 600. By branch, counted from the lowest at each wavevector, the first 6 carry 20, 21, 16, 2, 3 and 3%, and the other 42 together 35%.", "These are the 8 modes with the largest shares of the heat on this mesh of 450 wavevectors, each with its number of equivalent wavevectors, its frequency, speed and lifetime, and their joint share: branch 1 at q = (1/5, 0, 0), ×2, 26 cm⁻¹, 3.5 km/s, 25 ps, 5.6%; branch 3 at q = (1/5, 0, 0), ×2, 54 cm⁻¹, 7.2 km/s, 4.2 ps, 4.0%; branch 2 at q = (1/5, 0, 0), ×2, 30 cm⁻¹, 4.1 km/s, 9.8 ps, 3.0%; branch 3 at q = (0, 0, 1/5), ×2, 78 cm⁻¹, 7.2 km/s, 1.9 ps, 2.5%; branch 1 at q = (1/5, 1/9, −1/5), ×4, 48 cm⁻¹, 3.5 km/s, 4.9 ps, 2.4%; branch 2 at q = (1/5, 0, −1/5), ×2, 38 cm⁻¹, 3.6 km/s, 6.6 ps, 2.2%; branch 3 at q = (0, 1/9, 0), ×2, 60 cm⁻¹, 7.6 km/s, 1.9 ps, 2.2%; branch 2 at q = (0, 1/9, 0), ×2, 34 cm⁻¹, 4.4 km/s, 5.6 ps, 2.1%. The modes nearest Γ also stand for the longer waves that the mesh misses, so their shares, and those of the lowest frequencies, depend on the mesh. The four-phonon rates are sampled at random, so the lifetime and share of a mode that is scattered mostly that way can be far off.", "It would be 24% higher without four-phonon scattering, the same with one isotope of each element, and the same by relaxation times, which treat every collision as resisting the flow. Tunnelling between modes gives 55% of it, or 1.2 W/(m K), which is left out of the shares of the heat above. Our own correction for the longest sound waves, which phono3py's mesh samples poorly, gives 7% of the conductivity. In grains of 100 nm, whose walls scatter every phonon, it is 2.05 W/(m K), or 95% as much. That includes 1.2 W/(m K) of tunnelling, which was calculated again with the walls' scattering added to the modes' widths. Of the heat in those grains, tunnelling aside, half is carried below 98 cm⁻¹ and nine tenths below 402, and the lowest three branches carry 53%. With tunnelling, the conductivity within such a grain is 1.90 W/(m K) along a, 2.04 along b and 2.15 along c. Tunnelling isn't calculated again for the mean values without four-phonon scattering and with one isotope of each element, but is held at 1.2 W/(m K).", "By the fitted force constants, the lowest optical mode at Γ is 87 cm⁻¹, with 73% of its kinetic energy on Ti and 17% on Ga; and the lowest mode of the waves that double the cell, at the zone-boundary point q = (1, 0, 0), is 64 cm⁻¹, moving the atoms mostly along c, with 68% of its kinetic energy on Ti and 22% on Ga. A mode can be low because its atoms are heavy, so these shares needn't show which atom is held most loosely.", "At 600 K its phonons are strongly damped. Heat then also shifts their frequencies, which is left out, and can change the value by a third or more.", "A separate calculation of its harmonic spectrum, by frozen waves, found no imaginary mode at its own wavevectors.", "The remaining notes are on the crystal's structure and ground state.", "Another structure of this formula, one from the Materials Project in space group P2_1, lies 24 meV per atom below the crystal."]}, "run_times": {"this_property": ["Drawing of randomly displaced supercells: 2 s on 4 vCPUs (AMD EPYC).", "r²SCAN single point, 28 runs: from 16 s (48 atoms, 6 k-points) to 32 s (64 atoms, 6 k-points) on 4 vCPUs (AMD EPYC), summing to 10 min.", "r²SCAN single point, 62 runs: from 8 s (48 atoms, 12 k-points) to 20 s (80 atoms, 12 k-points) on 16 vCPUs (AMD EPYC), summing to 12 min.", "r²SCAN DFPT permittivity and Born charges with their ground state (16 atoms, 72 k-points, further k-points of its own for the field's response): 15 s on 16 vCPUs (AMD EPYC).", "phono3py and FourPhonon, phonon Boltzmann transport with three-phonon scattering and randomly sampled four-phonon processes, after a fit of force constants to given forces (16 atoms, 450 three-phonon q-points): 7.4 min on 16 vCPUs (AMD EPYC).", "Together these used 5.9 vCPU-hours."]}}